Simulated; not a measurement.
{"formula": "Ni2PtZn", "space_group": "I-4m2", "property": "Bader charges", "method": {"name": "r²SCAN, with Bader's analysis of the density", "program": "our DFT code", "known_error": "In our tests on over 100 crystals, our DFT code's and VASP's mean charges of an element differed by 0.01 e in the median, and by about 0.3 e at most, in perchlorates, where our DFT code's match a calculation with all the electrons."}, "notes": ["Sites are numbered by element in the order of the structure's list, and are given only where an element's atoms differ by 0.05 e or more.", "A Bader charge is not an oxidation state: in a salt it's usually smaller, and in an alloy it also counts how the atoms share the space.", "Our own script averages the atoms' charges, and gives any maximum of the density on a bond between two like atoms of a non-metal or metalloid to those atoms.", "Electrons between the atoms, as in an electride, count as an atom's unless the density has a maximum there.", "The values leave out spin–orbit coupling.", "The remaining notes are on the crystal's structure and ground state.", "r²SCAN can give a metal moments that are too large, or that the real one lacks, and can choose the wrong order."], "values": {"mean_charges_e": {"Ni": 0.16, "Pt": -0.83, "Zn": 0.51}, "charges_of_unlike_sites_e": {"Ni1": 0.12, "Ni2": 0.21}, "mean_basin_volumes_Å3": {"Ni": 10.9, "Pt": 17.8, "Zn": 10.2}}, "structure": {"cell": {"a": 3.732, "c": 7.142}, "sites": [["Ni", "2a", 0, 0, 0], ["Ni", "2c", 0, 0.5, 0.25], ["Pt", "2b", 0, 0, 0.5], ["Zn", "2d", 0, 0.5, 0.75]], "relaxed_in": "r²SCAN", "starting_structure": "a calculated one from the Alexandria database"}, "ground_state": {"method": "r²SCAN", "program": "our DFT code", "energy_above_hull_meV_per_atom": 55, "magnetic_order": "ferromagnetic"}, "run_times": {"this_property": ["Our DFT code, r²SCAN single point with Bader charges (4 atoms, 4,500 k-points, spin-polarised): 96 s on 4 vCPUs (Intel Xeon)."]}}